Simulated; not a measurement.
{"formula": "Fe2Rh3Ir5", "space_group": "C2/m", "property": "Bader charges", "method": {"name": "r²SCAN, with Bader's analysis of the density", "program": "our DFT code", "known_error": "In our tests on over 100 crystals, our DFT code's and VASP's mean charges of an element differed by 0.01 e in the median, and by about 0.3 e at most, in perchlorates, where our DFT code's match a calculation with all the electrons."}, "notes": ["Sites are numbered by element in the order of the structure's list, and are given only where an element's atoms differ by 0.05 e or more.", "A Bader charge is not an oxidation state: in a salt it's usually smaller, and in an alloy it also counts how the atoms share the space.", "Our own script averages the atoms' charges, and gives any maximum of the density on a bond between two like atoms of a non-metal or metalloid to those atoms.", "Electrons between the atoms, as in an electride, count as an atom's unless the density has a maximum there.", "The values leave out spin–orbit coupling.", "The remaining notes are on the crystal's structure and ground state.", "r²SCAN puts the magnetic metals Cr, Fe and Co too low in energy beside many of their compounds, so one that has been made can seem unstable, most of all where that element is among its competing phases.", "r²SCAN can give a metal moments that are too large, or that the real one lacks, and can choose the wrong order."], "structure": {"cell": {"a": 8.447, "b": 3.816, "c": 8.525, "beta": 90.95}, "sites": [["Fe", "4i", 0.1931, 0, 0.6008], ["Rh", "2a", 0, 0, 0], ["Rh", "4i", 0.1053, 0, 0.304], ["Ir", "2d", 0, 0.5, 0.5], ["Ir", "4i", 0.2955, 0, 0.8951], ["Ir", "4i", 0.4046, 0, 0.1998]], "relaxed_in": "r²SCAN", "starting_structure": "a calculated one from the Alexandria database"}, "values": {"mean_charges_e": {"Fe": 0.76, "Rh": -0.07, "Ir": -0.26}, "charges_of_unlike_sites_e": {"Rh1": 0.11, "Rh2": -0.16, "Ir1": -0.58, "Ir2": -0.16, "Ir3": -0.2}, "mean_basin_volumes_Å3": {"Fe": 9.8, "Rh": 13.6, "Ir": 15.4}}, "ground_state": {"method": "r²SCAN", "program": "our DFT code", "energy_above_hull_meV_per_atom": 30, "magnetic_order": "antiferromagnetic"}, "run_times": {"this_property": ["Our DFT code, r²SCAN single point with Bader charges (20 atoms, 324 k-points, spin-polarised): 2.5 min on 16 vCPUs (AMD EPYC)."]}}